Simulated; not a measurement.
{"formula": "C9H6O4Zn", "space_group": "P2_1/c", "property": "Bader charges", "method": {"name": "r²SCAN+rVV10, with Bader's analysis of the density", "program": "our DFT code", "known_error": "In our tests on over 100 crystals, our DFT code's and VASP's mean charges of an element differed by 0.01 e in the median, and by about 0.3 e at most, in perchlorates, where our DFT code's match a calculation with all the electrons."}, "notes": ["Sites are numbered by element in the order of the structure's list, and are given only where an element's atoms differ by 0.05 e or more.", "A Bader charge is not an oxidation state: in a salt it's usually smaller, and in an alloy it also counts how the atoms share the space.", "Our own script averages the atoms' charges, and gives any maximum of the density on a bond between two like atoms of a non-metal or metalloid to those atoms.", "The remaining notes are on the crystal's structure and ground state.", "The gap in r²SCAN+rVV10 is typically 20 to 30% too narrow, by our tests."], "caution": "The crystal's structure or ground state is in some doubt; see the notes after the results.", "structure": {"cell": {"a": 4.505, "b": 11.424, "c": 15.211, "beta": 93.11}, "sites": [["Zn", "4e", 0.1822, 0.1259, 0.0002], ["H", "4e", -0.1201, 0.5585, 0.0892], ["H", "4e", 0.066, 0.1329, 0.3099], ["H", "4e", 0.0906, 0.7098, 0.764], ["H", "4e", 0.1536, 0.6693, 0.1017], ["H", "4e", 0.2592, 0.0872, 0.5422], ["H", "4e", 0.3399, 0.576, 0.2958], ["C", "4e", 0.048, 0.5967, 0.1348], ["C", "4e", 0.2229, 0.5573, 0.6348], ["C", "4e", 0.2714, 0.6514, 0.7832], ["C", "4e", 0.3147, 0.7526, 0.4314], ["C", "4e", 0.2757, 0.5077, 0.1645], ["C", "4e", 0.3658, 0.5675, 0.7246], ["C", "4e", 0.4113, 0.659, 0.867], ["C", "4e", 0.3638, 0.0799, 0.6078], ["C", "4e", 0.4094, 0.5112, 0.2491], ["O", "4e", 0.0167, 0.1129, 0.8821], ["O", "4e", 0.0663, 0.7036, 0.4147], ["O", "4e", 0.3485, 0.0067, 0.0799], ["O", "4e", 0.4774, 0.7328, 0.5006]], "relaxed_in": "r²SCAN+rVV10", "starting_structure": "a measured one from the Crystallography Open Database"}, "values": {"mean_charges_e": {"Zn": 1.4, "H": 0.06, "C": 0.36, "O": -1.26}, "charges_of_unlike_sites_e": {"H1": 0.02, "H2": 0.03, "H3": 0.1, "H4": 0.06, "H5": 0.07, "H6": 0.08, "C1": -0.02, "C2": 1.68, "C3": -0.02, "C4": 1.69, "C5": 0.02, "C6": 0.0, "C7": -0.02, "C8": -0.03, "C9": -0.02}, "mean_basin_volumes_Å3": {"Zn": 10.6, "H": 6.3, "C": 9.1, "O": 15.2}}, "ground_state": {"method": "r²SCAN+rVV10", "program": "our DFT code", "energy_above_hull_meV_per_atom": 159, "magnetic_order": "none"}, "notes_on_the_results": {"notes": ["The basins leave out 2% of the cell, where the density is under 0.001 electrons per bohr³.", "The remaining notes are on the crystal's structure and ground state.", "Its volume ends 7% smaller than in the measured structure from which it began."]}, "run_times": {"this_property": ["Our DFT code, r²SCAN+rVV10 single point with Bader charges (80 atoms, 60 k-points): 59 s on 16 vCPUs (AMD EPYC)."]}}